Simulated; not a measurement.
{"formula": "Yb5Ge3", "space_group": "P6_3/mcm", "property": "a calculation that gave no result", "of": {"calculation": "a calculation under pressure"}, "method": {"name": "a calculation under pressure, for the crystal as relaxed in r²SCAN", "program": "The DFT code for the ground state"}, "notes": ["The remaining notes are on the crystal's structure and ground state.", "A real form can lie above another if it is made at high pressure or temperature. DFT can also misrank two forms, as r²SCAN puts rutile above anatase, and hcp Co above bcc.", "r²SCAN binds trivalent Yb too weakly, by about 0.6 eV for each Yb atom beyond its usual error, and divalent YbCl₂ by 0.4, in our tests against measurement. It also puts Yb's filled 4f levels too high, which narrows the gap of a compound of divalent Yb or closes it."], "caution": "The crystal's structure or ground state is in some doubt; see the notes after the results.", "structure": {"cell": {"a": 8.557, "c": 6.514}, "sites": [["Yb", "4d", "1/3", "2/3", 0], ["Yb", "6g", 0.2739, 0, 0.25], ["Ge", "6g", 0.622, 0, 0.25]], "relaxed_in": "r²SCAN", "starting_structure": "a measured one from the Crystallography Open Database"}, "ground_state": {"method": "r²SCAN", "program": "dft", "energy_above_hull_meV_per_atom": 17, "magnetic_order": "ferrimagnetic", "kind_of_order_is_decided_in_this_method": false}, "notes_on_the_results": {"notes": ["In a strained cell, the electrons did not reach self-consistency.", "The remaining notes are on the crystal's structure and ground state.", "The crystal lies 17 meV per atom above another structure of this formula, one built by analogy with a form of Yb₅Sn₃, in space group I4/mcm.", "The magnetic order is undecided, since the lowest states are too close to rank with confidence. DFT often gives a metal weak moments that the real one lacks, so this one's may not be real.", "Spin–orbit coupling takes the ground state's density of states at the Fermi level from 2.69 to 4.58 per eV per atom. So large a change may come from a sharp peak, and is then unreliable.", "Spin–orbit coupling takes the ground state's largest spin moment from 0.32 to 0.21 μB."]}, "run_times": {"this_calculation": ["r²SCAN relaxation in a fixed cell, with its SCF unconverged, 7 runs (16 atoms, 288 k-points, spin-polarised): 14 to 52 min each on 16 vCPUs (Intel Xeon), summing to 2.8 h.", "r²SCAN relaxation in a fixed cell, with its SCF unconverged (16 atoms, 288 k-points, spin-polarised): 63 min on 32 vCPUs (Intel Xeon).", "r²SCAN relaxation in a fixed cell, 5 runs (16 atoms, 288 k-points, spin-polarised): from 57 min (4 steps) to 84 min (3 steps) on 32 vCPUs, summing to 5.8 h.", "Together these used 265 vCPU-hours."]}}